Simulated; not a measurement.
{"formula": "CdIn4P4Se", "space_group": "R3m", "property": "doping limits", "method": {"name": "r²SCAN+rVV10 supercells of the charged native defects, at one k-point, corrected for their size, and set against HSE06's band edges", "program": "VASP 6.6.1, with our DFT code for the band edges and the permittivity, and pydefect 0.10.1 for the correction", "known_error": "Where two crystals' limits differed by 0.75 eV or more, the one with the lower value had reached the higher measured carrier density in 26 of 26 p-type pairs, mostly against three oxides, and 36 of 47 n-type ones, and in wide gaps the limits can be too hopeful by 0.7 eV or more."}, "notes": ["A limit is the Fermi level at which the first of these native defects costs nothing, and says nothing of whether a dopant dissolves or is shallow."], "caution": "The crystal's structure or ground state is in some doubt; see the notes after the results.", "values": {"host_band_gap_eV": 1.25, "p_type_limit_above_valence_band_eV": 0.47, "n_type_limit_below_conduction_band_eV": -0.11, "growth_for_these_limits": "the best for each doping"}, "structure": {"cell": {"a": 4.178, "c": 51.618}, "sites": [["Cd", "3a", 0, 0, 0], ["In", "3a", 0, 0, 0.1957], ["In", "3a", 0, 0, 0.3977], ["In", "3a", 0, 0, 0.5945], ["In", "3a", 0, 0, 0.7967], ["P", "3a", 0, 0, 0.0484], ["P", "3a", 0, 0, 0.2455], ["P", "3a", 0, 0, 0.4475], ["P", "3a", 0, 0, 0.8464], ["Se", "3a", 0, 0, 0.645]], "relaxed_in": "r²SCAN+rVV10", "starting_structure": "a calculated one, made by putting other elements into a structure from the Materials Project or the Crystallography Open Database and relaxing it with the learned potential PET-OMat"}, "ground_state": {"method": "r²SCAN+rVV10", "program": "our DFT code", "energy_above_hull_meV_per_atom": 11, "magnetic_order": "none"}, "notes_on_the_results": {"notes": ["The limits are from vacancies of Cd, In, P and Se; interstitial Cd, In, P and Se; the antisites Se on P, Se on Cd, Se on In, P on Cd, P on In, Cd on Se, Cd on P, In on Se, In on Cd, P on Se, Cd on In and In on P. Of the sites of In and P, only three each were calculated. Net charges are in brackets, with any spin. With its electrons paired, each is taken at its usual charges, or, if it has none, at growing charges of both signs, up to one that is too great for it, and beyond 4 only as far as its ions' full charges lead. Unpaired electrons are tried where one of those states has a level for them. A listed state needn't be the defect's stable one anywhere in the gap, and at a high charge may include carriers that the host traps beside it. The supercell has 70 atoms, and its images lie 11.1 Å apart. There, at one mean-value k-point, away from Γ, VASP relaxed 160 defect structures with PBEsol, and then, with r²SCAN+rVV10, each defect's best at each charge that it held. A relaxation stops, often at its first step in the second functional, once it is predicted to gain under 4 meV more in the first or 8 meV in the second, and that gain is counted. One that runs out of steps may have up to 50 meV left. The size correction (after Kumagai and Oba) uses a static permittivity of 12.1 to 12.2 by axis.", "Aligned by the mean electrostatic potential, HSE06's valence-band top lies 0.22 eV below r²SCAN+rVV10's, and its conduction-band bottom 0.13 eV above r²SCAN+rVV10's, whose gap is 0.89 eV with the supercell's settings. The chemical potentials are bounded by the crystal's competing phases, calculated in our DFT code with r²SCAN+rVV10 at 0 K. Any lower form of its own formula is ignored. These energies put the crystal 11 meV per atom above its competing phases of other formulas, which is within the functional's error, so it is taken as level with them, which narrows the chemical potentials' range or fixes them.", "p-type limit: 0.47 eV, counted from the valence-band top into the gap. With the Fermi level there, Se on P (+) costs nothing. This is with chemical potentials, counted from the elements at 0 K, of −0.04 eV for Cd, −0.46 eV for In, −0.24 eV for P and −1.41 eV for Se, in equilibrium with solid CdSe from the Materials Project, solid InP from the Materials Project, solid CdP₂ from the Materials Project and solid Cd₃P₂ from the Materials Project.", "In that growth, with the Fermi level at the valence-band top, the formation energies, in the order in which the donors would pin it, are −0.47 eV for Se on P (+), −0.30 eV for In on Cd (+), 0.23 eV for interstitial Cd (2+), 0.65 eV for P on In (2+), 1.02 eV for In on Se (3+), 0.69 eV for Cd on Se (2+), 1.05 eV for Cd on P (3+), 1.07 eV for interstitial In (3+), 1.12 eV for the P vacancy (3+), 0.77 eV for the Se vacancy (2+), 1.95 eV for interstitial P (3+), 1.36 eV for Cd on P (2+, spin 1/2), 1.54 eV for the P vacancy (2+, spin 1/2), 1.59 eV for In on Se (2+, spin 1/2), 1.63 eV for interstitial In (2+, spin 1/2), 2.83 eV for P on Cd (3+), 2.05 eV for interstitial P (2+, spin 1/2), 1.26 eV for Cd on Se (+, spin 1/2), 1.27 eV for the Se vacancy (+, spin 1/2), 2.65 eV for P on Cd (2+, spin 1/2), 1.42 eV for the P vacancy (+), 1.52 eV for P on In (+, spin 1/2), 3.43 eV for Se on In (2+, spin 1/2), 1.75 eV for interstitial Cd (+, spin 1/2), 1.86 eV for In on Se (+), 1.90 eV for Cd on P (+), 3.96 eV for Se on Cd (2+), 2.43 eV for interstitial P (+), 2.48 eV for interstitial In (+), 2.57 eV for P on Cd (+), 3.38 eV for Se on In (+) and 3.82 eV for Se on Cd (+, spin 1/2). Where a defect costs more at a greater charge, by these energies it never takes that charge with the Fermi level in the gap. Se on P (+) has 1 Cd at 2.66 Å and 3 In at 2.71 Å, where P had 1 Cd at 2.50 Å and 3 In at 2.55 Å.", "n-type limit: −0.11 eV, counted from the conduction-band bottom into the gap, and so inside the band. Only with the Fermi level there would Cd on In (−) cost nothing. By HSE06's edges that is too near the edge to tell whether n-type doping is hindered. This is with chemical potentials, counted from the elements at 0 K, of −0.53 eV for Cd, −0.38 eV for In, −0.32 eV for P and −0.93 eV for Se, in equilibrium with solid CdSe from the Materials Project, solid InP from the Materials Project, solid InSe from the Materials Project and solid CdIn₂Se₄ from the Materials Project.", "In that growth, with the Fermi level at the conduction-band bottom, the formation energies, in the order in which the acceptors would pin it, are 0.11 eV for Cd on In (−), 0.39 eV for P on Se (−), 0.78 eV for the Cd vacancy (2−), 1.80 eV for the In vacancy (3−), 2.38 eV for the P vacancy (3−), 3.52 eV for the P vacancy (4−, spin 1/2), 2.09 eV for the Se vacancy (2−), 2.09 eV for the P vacancy (2−, spin 1/2), 2.16 eV for the In vacancy (2−, spin 1/2), 2.28 eV for In on P (2−), 4.10 eV for Cd on P (3−), 5.00 eV for In on Se (3−), 3.47 eV for Cd on P (2−, spin 1/2), 1.76 eV for the P vacancy (−), 5.28 eV for interstitial P (3−), 1.81 eV for the Cd vacancy (−, spin 1/2), 1.85 eV for the Se vacancy (−, spin 1/2), 3.87 eV for interstitial Se (2−), 4.25 eV for Cd on Se (2−), 4.76 eV for interstitial P (2−, spin 1/2), 2.38 eV for In on P (−, spin 1/2), 2.90 eV for In on Se (−), 2.99 eV for interstitial P (−), 3.16 eV for Cd on P (−), 3.37 eV for Cd on Se (−, spin 1/2) and 3.63 eV for interstitial Se (−, spin 1/2). Where a defect costs more at a greater charge, by these energies it never takes that charge with the Fermi level in the gap. Cd on In (−) has 3 P at 2.54 Å and 1 Se at 2.65 Å, where In had 3 P at 2.54 Å and 1 Se at 2.61 Å.", "Se on Cd (4+), Se on Cd (3+), Se on In (3+), Cd on Se (4+), Cd on Se (3+), Cd on P (5+), Cd on P (4+), In on Se (5+) and In on Se (4+) are left out, since each doesn't hold that charge here, and takes electrons from the valence band or from distant atoms. Cd on Se (4−), Cd on Se (3−), In on Se (2−) and In on Cd (−) are left out, since each doesn't hold that charge here, and gives electrons to the conduction band or to distant atoms. Whether a defect holds a charge was tested only in PBEsol or r²SCAN, so a state that is left out might be held with the Fermi level between r²SCAN's band edge and HSE06's. The n-type limit lies beyond r²SCAN's own band edge, so such a state could pin the Fermi level sooner. A hole or an electron in a wide orbital that is made of a band's own states is taken to move with that band's edge from r²SCAN to HSE06. The formation energies above include that change, which is 0.13 eV for interstitial Cd (+, spin 1/2), 0.44 eV for P on Cd (3+), 0.22 eV for P on Cd (2+, spin 1/2), 0.22 eV for the Cd vacancy (−, spin 1/2), 0.13 eV for interstitial P (2−, spin 1/2) and 0.27 eV for Cd on Se (2−).", "The remaining notes are on the crystal's structure and ground state.", "At its size, the gap in r²SCAN+rVV10 is typically 20 to 40% too narrow, by our tests, and can be under half the real one."]}, "run_times": {"this_property": ["Our DFT code, r²SCAN single point, 2 runs (10 atoms): 10 s (49 k-points) and 15 s (196 k-points) on 4 vCPUs.", "Our DFT code, r²SCAN single point with band energies, 2 runs (10 atoms, 121 k-points): 14 s (bands at 3 k-points) and 24 s (bands at 72 k-points) on 4 vCPUs (AMD EPYC).", "Our DFT code, HSE06 single point with band energies (10 atoms, 100 k-points, bands at 1 k-point): 2.1 min on 16 vCPUs (AMD EPYC).", "Our DFT code, r²SCAN single point with band energies (10 atoms, 100 k-points, bands at 4 k-points): 13 s on 4 vCPUs (AMD EPYC).", "Our DFT code, r²SCAN DFPT Γ-point phonons, permittivity and Born charges with their ground state (10 atoms, 121 k-points, 484-point k-mesh for the density and further k-points of its own for the field's response): 2.1 min on 16 vCPUs (AMD EPYC).", "pydefect, finite-size charge corrections, 218 runs: 2 to 5 s each on 4 vCPUs, summing to 9.9 min.", "Its runs, timed or not, include those on the perfect crystal, and any on an element, but not those behind its hull of competing phases."]}}